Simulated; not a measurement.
{"formula": "Ni12Sn3Si", "space_group": "P4/mmm", "property": "Bader charges", "method": {"name": "r²SCAN, with Bader's analysis of the density", "program": "our DFT code", "known_error": "In our tests on over 100 crystals, our DFT code's and VASP's mean charges of an element differed by 0.01 e in the median, and by about 0.3 e at most, in perchlorates, where our DFT code's match a calculation with all the electrons."}, "notes": ["Sites are numbered by element in the order of the structure's list, and are given only where an element's atoms differ by 0.05 e or more.", "A Bader charge is not an oxidation state: in a salt it's usually smaller, and in an alloy it also counts how the atoms share the space.", "Our own script averages the atoms' charges, and gives any maximum of the density on a bond between two like atoms of a non-metal or metalloid to those atoms.", "Electrons between the atoms, as in an electride, count as an atom's unless the density has a maximum there.", "The values leave out spin–orbit coupling."], "caution": "The crystal's structure or ground state is in some doubt; see the notes after the results.", "values": {"mean_charges_e": {"Ni": -0.18, "Sn": 0.58, "Si": 0.44}, "charges_of_unlike_sites_e": {"Ni1": -0.21, "Ni2": -0.05, "Ni3": -0.21, "Ni4": -0.19, "Ni5": -0.19}, "mean_basin_volumes_Å3": {"Ni": 11.4, "Sn": 14.6, "Si": 11.0}}, "structure": {"cell": {"a": 3.647, "c": 14.448}, "sites": [["Ni", "1a", 0, 0, 0], ["Ni", "1b", 0, 0, 0.5], ["Ni", "2g", 0, 0, 0.2587], ["Ni", "4i", 0, 0.5, 0.1292], ["Ni", "4i", 0, 0.5, 0.3896], ["Sn", "1c", 0.5, 0.5, 0], ["Sn", "2h", 0.5, 0.5, 0.258], ["Si", "1d", 0.5, 0.5, 0.5]], "relaxed_in": "r²SCAN", "starting_structure": "a calculated one from the Alexandria database"}, "ground_state": {"method": "r²SCAN", "program": "our DFT code", "energy_above_hull_meV_per_atom": 13, "magnetic_order": "ferromagnetic", "kind_of_order_is_decided_in_this_method": false}, "notes_on_the_results": {"notes": ["The remaining notes are on the crystal's structure and ground state.", "The magnetic order is undecided, since the lowest states are too close to rank with confidence. DFT often gives a metal weak moments that the real one lacks, so this one's may not be real."]}, "run_times": {"this_property": ["Our DFT code, r²SCAN single point with Bader charges (16 atoms, 1,296 k-points, spin-polarised): 2.1 min on 16 vCPUs (AMD EPYC)."]}}